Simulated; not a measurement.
{"title": "A matched pair for the selective deposition of ZrO₂: ZrCp(NMe₂)₃, with SiMe₃(NMe₂) as the inhibitor, on TiN(100) and on HfO₂", "precursor": "ZrCp(NMe₂)₃ [(cyclopentadienyl)tris(dimethylamido)zirconium]", "inhibitor": "SiMe₃(NMe₂) [(dimethylamino)trimethylsilane]", "co-reactant": "H₂O [water]", "series": ["Selective deposition: each precursor, after SiMe₃(NMe₂) [(dimethylamino)trimethylsilane], on two surfaces. The first is bare TiN(100), and the second is amorphous HfO₂ with 6.7 OH per nm²"], "method": "Plane-wave PAW DFT, on periodic slabs. Learned potentials quenched any glass and proposed the poses and paths, and r²SCAN+rVV10 refined the lowest, so it gives the structures, bond lengths and charges. The other functionals' energies are single points on those structures, with hybrids only where the slab has a gap. A lower pose or path may exist, and only a few sorts of first reaction were searched. On a layer those were up to three sorts at what is left of the surface, and one attack on the inhibitor.", "known_errors": "Such calculations failed our test of whether they predict a measured selectivity. A kinetic rule, which we fixed beforehand, turned their energies into a call of growth on one surface, on the other, or with no selectivity. It was right for 22 of 50 published cases (44%), where always saying “no selectivity” is right for 25. Of the 25 selective cases it got 6 and had 3 backwards, and it called 9 of the other 25 selective. Where all the functionals agreed it was right for 19 of 38. On 24 further cases it got 11, as does that same guess. This tests the slabs, the energies and that rule together, and says nothing of any one energy's accuracy. The simpler comparisons of rates that are given here weren't tested themselves, and neither they nor the methods' agreement should be read as a forecast of whether or where a film grows. Each surface is one small, ideal patch, which is taken to stay as it is. A rate is that of the most reactive site that was found, however scarce, so a face with few such sites can seem as reactive as one with many. Steps, grain boundaries, dirt, later reactions, the precursor's decomposition in the gas and the growth of nuclei are left out, so a ratio of first steps' rates isn't a film's selectivity. This method's transition states missed our check against measurements: r²SCAN+rVV10 put 18 of 19, mostly of small molecules on silicon and metals, lower against the gas than experiments do, and was off by 0.38 eV on average (76% of their mean size, or 3.7 decades in a rate at 250 °C), and rev-vdW-DF2 by 0.30 eV (59%). A second check judged r²SCAN+rVV10's mean errors by pass marks that we fixed beforehand. Its measurements are mostly of small molecules, and its desorptions mostly of weakly bound ones, near 200 K. The 55 free-energy barriers to desorption from metals were 22% off, mostly too high, which passes, but is no better than guessing one value for all (rev-vdW-DF2 was 30% off, mostly too low, and misses). Without Au and Ag r²SCAN+rVV10's error is 32%, which would miss. The 31 on bare oxides and graphite were 18% off, which passes (rev-vdW-DF2 was 29% off, and misses). The 20 prefactors of desorption were 1.5 decades off, mostly too high, which only just passes, but is no better than guessing one value for all. The 16 free-energy barriers to a first reaction on metals were 26% off, mostly too low, which misses (rev-vdW-DF2 was 26% off, mostly too low, and misses). The 14 free-energy barriers to a layer's decomposition on metals were 51% off, mostly too high, which misses, and is no better than guessing one value for all (rev-vdW-DF2 was 50% off, and misses). The worst was four times too high, in a perfect layer that left its fragments no free site, and 3 more layers gave no value. The 10 chances that a precursor reacts at a collision were 4.2 decades off, too high in 8, which misses, and is no better than guessing one value for all (rev-vdW-DF2 was 4.0 decades off, too high in 8, and misses). About half of those references are our estimates from the dose that saturates a face, whereas the calculation is for its best site. The 12 chances that H₂ or CH₄ reacts at a collision with a metal were 1.6 decades off, too high in 12, which passes (rev-vdW-DF2 was 1.0 decades off, too high in 10, and passes). The 43 full layers' densities were 27% off, which misses. On metals the outcome was right for 42 of 43 molecules that react on heating, and 18 of 27 that leave whole, which misses. Another 5 of its slowest cases hadn't ended. No rate was checked for a precursor of Mo, Ru or Hf, on a native oxide, or for any precursor on a layer. ", "definitions": "Energies are electronic ones, in eV, with no zero-point term. A binding energy, a top and a reaction energy count from the surface and the molecule apart, and are negative where they lie lower. A reaction's top is its highest saddle, or what stands in for one, and its products may lie higher still. Its barrier is that top above the whole molecule's bound state, as it's given. No barrier was searched between that state and the gas or a path's start, so the desorption barrier is taken as the binding's size. A reaction's values are those of the site where its path was followed, and its product may lie lower at another. A table of the fastest reaction's rates takes each method's own fastest at each temperature. But on a layer each reaction's way in from the gas was followed too, and gives the top where it's the harder step. A layer's loss counts from the intact layer, with any co-reactant apart. It's that of one of the better-held molecules, so a weaker one may go sooner, and the last ones later. A method that has no value for it is given r²SCAN+rVV10's in the fates. Those and the uptakes are a freshly dosed layer's, before any co-reactant. A star marks what is bound to the surface, and ·H a molecule or ligand that has taken up a hydrogen.", "rates": {"about": "Rates are by transition-state theory, from each named method's energies on r²SCAN+rVV10's structures, with a value for each temperature. The spread is the range of the methods' logarithms. rev-vdW-DF2 and optB88-vdW are close kin, so their agreement shows little. Gases are ideal, with their translation, rigid rotation, symmetry number and spin. Calculated vibrations are r²SCAN+rVV10's harmonic ones, of the whole molecule and of the surface's light atoms that it engages. A small imaginary one counts as real, and any under 50 cm⁻¹ is raised to that. Estimated vibrations come from a rule of ours, which turns a gas's rigid motions into soft vibrations and is fitted to calculated ones, so their prefactors are only typical ones. On 919 calculated states, most of them outside that fit, it misses the free energy's thermal part by 12% on average (about 13-fold in a rate at 280 °C), and by far more with bulky ligands, so it's shifted to match a like calculated state where there is one. For a bulky precursor that is bonded or reacting on an insulator's layer, that shift instead comes from fits of ours to how tightly its structure is held, made on about 4,000 calculated states. With each face left out in turn, they miss those states' thermal part by 5% on average (about threefold in a rate at 250 °C). They're less sure in the most crowded states, and at a top that is no saddle. Every site is taken to cover 0.2 nm², to match the calculated one, to ignore its neighbours and to trap each molecule that strikes it while it's empty. Desorption follows from that by detailed balance. “At once” marks a constant over kT/h, about 10¹³ s⁻¹, where this theory fails and no spread is given. A reaction's rate is how fast an unreacted site is converted for good, if that were its only reaction. A product can fall back until its by-product leaves, or until a further step uses it up, which is assumed to take a second. Only the time that a site spends unreacted is counted, so a rate can exceed that step's. A layer's group that leaves as a molecule counts as lost only once it's in the gas. An H atom that splits off an arriving molecule on a metal is assumed not to return. The rate includes the wait for a molecule, so it can't exceed the collisions, and methods that all reach that limit may still differ on the barrier. Tunnelling, other conformers and a weakly bound molecule's free gliding are left out, so the spread isn't the whole error. These are single steps on an ideal face, and not rates of growth.", "celsius": [150, 250, 350], "pressures_Pa": {"precursor": 10, "inhibitor": 100, "co-reactant": 100}}, "surfaces": {"TiN(100)": {"is": "bare TiN(100)", "work_function_eV": {"r²SCAN+rVV10": 2.79}}, "HfO₂": {"is": "amorphous HfO₂ with 6.7 OH per nm²", "note": "This is one patch of 1.2 nm² of one glass, whose sites differ from each other and from other patches'.", "slab's_band_edges_from_the_vacuum_eV": {"r²SCAN+rVV10": {"highest_filled": -5.69, "lowest_empty": -1.4}, "HSE06-D3(BJ)": {"highest_filled": -6.39, "lowest_empty": -1.07}}}}, "precursor_on_the_clean_surfaces": {"TiN(100)": {"cell": "1.16 nm², 104 atoms before the gas, 3×3 k-points and 510 eV", "doubts": ["Some of these results are doubtful; see the notes after them."], "whole_molecule": {"held_by": "1 bond between its Zr and the face's N and 3 bonds between its N and the face's Ti", "shortest_distances_Å": {"its Zr to the face's N": 2.37, "its N to the face's Ti": 2.25}, "its_most_stretched_bond": "Zr–N, by 13%", "bader_charge_of_the_bound_molecule_e": -0.39, "binding_energy_eV": {"r²SCAN+rVV10": -2.45, "rev-vdW-DF2": -1.95, "optB88-vdW": -2.25, "spread": "0.50 eV (20%)"}, "vibrations": "calculated", "desorption": {"log10_prefactor_per_second_at_250_C": 23.4, "log10_rate_constant_per_second": {"r²SCAN+rVV10": [-4.3, 1.0, 4.6], "rev-vdW-DF2": [1.7, 5.8, 8.6], "optB88-vdW": [-2.0, 2.9, 6.2], "spread": [6.0, 4.8, 4.0]}}}, "fastest_reaction_by_r²SCAN+rVV10_at_250_C": {"equation": "ZrCp(NMe₂)₃ → Zr(C₅H₅)(NMe₂)₂* + NMe₂*", "doubts": ["Some of these results are doubtful; see the notes after them."], "sort": "scission of its Zr–NMe₂ bond", "lengths_at_its_top_Å": {"Zr–N, parting": 3.66}, "bader_charge_of_the_gas's_atoms_at_its_end_e": -0.5, "barrier_eV": {"r²SCAN+rVV10": 0.81, "rev-vdW-DF2": 0.81, "optB88-vdW": 0.82, "spread": "0.01 eV (1%)"}, "top_eV": {"r²SCAN+rVV10": -1.64, "rev-vdW-DF2": -1.13, "optB88-vdW": -1.43, "spread": "0.51 eV (31%)"}, "reaction_energy_eV": {"r²SCAN+rVV10": -2.86, "rev-vdW-DF2": -2.38, "optB88-vdW": -2.7, "spread": "0.48 eV (17%)"}, "vibrations": "calculated", "log10_prefactor_per_second_at_250_C": 12.4, "notes_on_the_results": {"doubts": ["One of its bonds parts where no saddle was located, so its saddle is that of another stage.", "On its path the molecule comes near its periodic image, so the values include that contact."]}}, "other_reactions": [{"equation": "ZrCp(NMe₂)₃ → Zr(NMe₂)₃* + C₅H₅*", "doubts": ["Some of these results are doubtful; see the notes after them."], "r²SCAN+rVV10": {"reaction_energy_eV": -2.18}, "notes_on_the_results": {"doubts": ["Its top is a constrained structure, and no saddle.", "At 250 °C its product mostly falls back.", "On its path the molecule comes near its periodic image, so the values include that contact."]}}, {"equation": "ZrCp(NMe₂)₃ → C₁₁H₂₂N₃Zr* + H*, by C–H scission, with the H going to the face's N", "doubts": ["Some of these results are doubtful; see the notes after them."], "r²SCAN+rVV10": {"top_eV": -1.19, "reaction_energy_eV": -1.41}, "notes_on_the_results": {"doubts": ["At 250 °C its product mostly falls back.", "On its path the molecule comes near its periodic image, so the values include that contact.", "Its reaction energy is that of a lower form of the product, to which no way was calculated."]}}], "notes_on_the_results": {"doubts": ["The bound molecule comes within 2.9 Å of its periodic image, so its energy includes that contact."]}}, "HfO₂": {"cell": "1.19 nm², 105 atoms before the gas, 1×1 k-points and 540 eV", "doubts": ["Some of these results are doubtful; see the notes after them."], "whole_molecule": {"held_by": "1 bond between its Zr and the face's O and 1 bond between its N and the face's Hf", "shortest_distances_Å": {"its Zr to the face's O": 2.15, "its N to the face's Hf": 2.33}, "its_most_stretched_bond": "Zr–N, by 14%", "bader_charge_of_the_bound_molecule_e": 0.03, "binding_energy_eV": {"r²SCAN+rVV10": -1.78, "rev-vdW-DF2": -1.45, "optB88-vdW": -1.75, "HSE06-D3(BJ)": -1.75, "ωB97M-V": -1.88, "spread": "0.43 eV (24%)"}, "vibrations": "calculated", "desorption": {"log10_prefactor_per_second_at_250_C": 22.4, "log10_rate_constant_per_second": {"r²SCAN+rVV10": [2.6, 6.4, 9.0], "rev-vdW-DF2": [6.6, 9.6, 11.6], "optB88-vdW": [2.9, 6.6, 9.2], "HSE06-D3(BJ)": [2.9, 6.6, 9.2], "ωB97M-V": [1.3, 5.4, 8.1], "spread": [5.3, 4.2, 3.5]}}}, "fastest_reaction_by_r²SCAN+rVV10_at_250_C": {"equation": "O–H* + ZrCp(NMe₂)₃ → O–Zr(C₅H₅)(NMe₂)₂* + HNMe₂", "doubts": ["Some of these results are doubtful; see the notes after them."], "sort": "exchange of its NMe₂ with the face's O–H", "reaction_energy_with_the_by_product_in_the_gas_eV": {"r²SCAN+rVV10": -1.15, "rev-vdW-DF2": -0.89, "optB88-vdW": -1.12, "HSE06-D3(BJ)": -1.24, "ωB97M-V": -1.19, "spread": "0.35 eV (30%)"}, "the_same_with_the_product_settled_to_a_lower_form_which_the_rates_do_not_use_eV": {"r²SCAN+rVV10": -2.0, "rev-vdW-DF2": -1.61, "optB88-vdW": -1.89, "HSE06-D3(BJ)": -2.1, "ωB97M-V": -2.15, "spread": "0.54 eV (27%)"}, "vibrations": "calculated", "notes_on_the_results": {"doubts": ["No barrier was found on the path to its product, so its rate is an upper limit."]}}, "other_reactions": [{"equation": "ZrCp(NMe₂)₃ → Zr(C₅H₅)(NMe₂)₂* + NMe₂*", "doubts": ["Some of these results are doubtful; see the notes after them."], "r²SCAN+rVV10": {"reaction_energy_eV": -0.51}, "notes_on_the_results": {"doubts": ["At 250 °C its product mostly falls back.", "Another proposed path, which might be lower, came to nothing in DFT.", "Its saddle is very loose, or another motion's."]}}], "notes_on_the_results": {"doubts": ["The face has rearranged under the bound molecule, in that 1 of its Hf–O bonds parted. The binding includes that, and no barrier to it was searched for."]}}}, "inhibitor_on_the_clean_surfaces": {"TiN(100)": {"cell": "1.16 nm², 104 atoms before the gas, 3×3 k-points and 510 eV", "whole_molecule": {"held_by": "1 bond between its N and the face's Ti", "shortest_distances_Å": {"its N to the face's Ti": 2.53}, "its_most_stretched_bond": "Si–N, by 3%", "bader_charge_of_the_bound_molecule_e": -0.07, "binding_energy_eV": {"r²SCAN+rVV10": -1.21, "rev-vdW-DF2": -0.98, "optB88-vdW": -1.16, "spread": "0.23 eV (19%)"}, "vibrations": "calculated", "desorption": {"log10_prefactor_per_second_at_250_C": 19.3, "log10_rate_constant_per_second": {"r²SCAN+rVV10": [6.1, 8.7, 10.4], "rev-vdW-DF2": [8.9, 10.9, 12.2], "optB88-vdW": [6.8, 9.2, 10.8], "spread": [2.8, 2.2, 1.8]}}}, "fastest_reaction_by_r²SCAN+rVV10_at_250_C": {"equation": "SiMe₃(NMe₂) → C₅H₁₄NSi* + H*, by C–H scission, on the face's metal atoms", "doubts": ["Some of these results are doubtful; see the notes after them."], "sort": "scission of one of its C–H bonds on the face's metal atoms", "lengths_at_its_top_Å": {"C–H, parting": 1.67}, "bader_charge_of_the_gas's_atoms_at_its_end_e": -1.1, "barrier_eV": {"r²SCAN+rVV10": 1.55, "rev-vdW-DF2": 1.55, "optB88-vdW": 1.56, "spread": "0.01 eV (1%)"}, "top_eV": {"r²SCAN+rVV10": 0.33, "rev-vdW-DF2": 0.57, "optB88-vdW": 0.41, "spread": "0.24 eV (73%)"}, "vibrations": "calculated", "log10_prefactor_per_second_at_250_C": 12.3, "notes_on_the_results": {"doubts": ["By r²SCAN+rVV10 at 250 °C its H could return within a second, so its rate holds only if that H is carried off."]}}, "log10_rate_of_the_fastest_reaction_per_site_per_second": {"r²SCAN+rVV10": [-4.5, -4.0], "rev-vdW-DF2": [-7.8, -6.7, -5.9], "optB88-vdW": [-5.9, -4.6]}, "other_reactions": [{"equation": "SiMe₃(NMe₂) → C₅H₁₄NSi* + H*, by C–H scission, with the H going to the face's N", "notes_on_the_results": {"doubts": ["At 250 °C its product mostly falls back."]}}, {"equation": "SiMe₃(NMe₂) → SiMe₃* + NMe₂*", "r²SCAN+rVV10": {"top_eV": 0.04}, "notes_on_the_results": {"doubts": ["At 250 °C its product mostly falls back."]}}]}, "HfO₂": {"cell": "1.19 nm², 105 atoms before the gas, 1×1 k-points and 540 eV", "whole_molecule": {"held_by": "1 bond between its N and the face's Hf", "shortest_distances_Å": {"its N to the face's Hf": 2.73}, "its_most_stretched_bond": "Si–N, by 4%", "bader_charge_of_the_bound_molecule_e": 0.02, "binding_energy_eV": {"r²SCAN+rVV10": -1.17, "rev-vdW-DF2": -0.89, "optB88-vdW": -1.18, "HSE06-D3(BJ)": -1.27, "ωB97M-V": -1.31, "spread": "0.42 eV (36%)"}, "vibrations": "calculated", "desorption": {"log10_prefactor_per_second_at_250_C": 19.3, "log10_rate_constant_per_second": {"r²SCAN+rVV10": [6.9, 9.3, 10.9], "rev-vdW-DF2": [10.4, 12.1, "at once"], "optB88-vdW": [6.9, 9.3, 10.9], "HSE06-D3(BJ)": [5.8, 8.4, 10.1], "ωB97M-V": [5.3, 8.0, 9.8], "spread": [5.1, 4.1, null]}}}, "fastest_reaction_by_r²SCAN+rVV10_at_250_C": {"equation": "O–H* + SiMe₃(NMe₂) → O–SiMe₃* + HNMe₂", "sort": "exchange of its NMe₂ with the face's O–H", "lengths_at_its_top_Å": {"O–H, parting": 1.67, "H–N, forming": 1.04, "Si–O, forming": 1.85}, "barrier_eV": {"r²SCAN+rVV10": 0.76, "rev-vdW-DF2": 0.59, "optB88-vdW": 0.73, "HSE06-D3(BJ)": 0.84, "ωB97M-V": 0.98, "spread": "0.39 eV (51%)"}, "top_eV": {"r²SCAN+rVV10": -0.41, "rev-vdW-DF2": -0.29, "optB88-vdW": -0.45, "HSE06-D3(BJ)": -0.43, "ωB97M-V": -0.33, "spread": "0.16 eV (39%)"}, "reaction_energy_with_the_by_product_in_the_gas_eV": {"r²SCAN+rVV10": -0.96, "rev-vdW-DF2": -0.85, "optB88-vdW": -0.94, "HSE06-D3(BJ)": -1.02, "ωB97M-V": -0.95, "spread": "0.17 eV (18%)"}, "desorption_barrier_of_the_by_product_eV": {"r²SCAN+rVV10": 0.95, "rev-vdW-DF2": 0.84, "optB88-vdW": 1.01, "HSE06-D3(BJ)": 0.97, "ωB97M-V": 0.93, "spread": "0.17 eV (18%)"}, "vibrations": "calculated", "log10_prefactor_per_second_at_250_C": 11.8}, "log10_rate_of_the_fastest_reaction_per_site_per_second": {"r²SCAN+rVV10": [1.0, 0.4, -0.1], "rev-vdW-DF2": [-0.4, -0.8, -1.0], "optB88-vdW": [1.5, 0.7, 0.2], "HSE06-D3(BJ)": [1.0, 0.5, 0.0], "ωB97M-V": [-0.3, -0.4, -0.8], "spread": [1.9, 1.5, 1.2]}, "other_reactions": [{"equation": "SiMe₃(NMe₂) → SiMe₃* + NMe₂*, with further changes of bonds", "doubts": ["Some of these results are doubtful; see the notes after them."], "notes_on_the_results": {"doubts": ["Bonds other than its own changed too, and the energies include that.", "Its reaction energy is that of a lower form of the product, to which no way was calculated."]}}]}}, "inhibitor_layers": {"TiN(100)": {"form": "a layer of SiC₅H₁₄N from SiMe₃(NMe₂), held by C–Ti and N–Ti bonds (SiMe₃(NMe₂) → SiC₅H₁₄N* + ½ H₂)", "doubts": ["Some of these results are doubtful; see the notes after them."], "molecules_in_the_cell": 4, "molecules_per_nm2": 2.2, "height_Å": 5.5, "bonds_to_the_face": {"C–Ti": {"for_each_molecule": 1.0, "mean_Å": 2.22}, "N–Ti": {"for_each_molecule": 1.0, "mean_Å": 2.41}}, "share_of_the_face_hidden_from_above": 0.92, "widest_opening_from_above_Å": 1.5, "widest_opening_with_one_missing_Å": 5.3, "energy_of_adding_the_first_eV": {"r²SCAN+rVV10": -0.99, "rev-vdW-DF2": -0.67, "optB88-vdW": -0.88, "spread": "0.32 eV (32%)"}, "notes_on_the_results": {"doubts": ["By r²SCAN+rVV10 this form wouldn't be taken up in 100 s at 100 Pa and then stay for a second, between 100 and 300 °C, so the layer may not form.", "The program warned of the cell with 1 molecule (density in vacuum).", "The program warned of the cell with 2 molecules (density in vacuum).", "The program warned of the cell with 3 molecules (density in vacuum).", "The program warned of the cell with 4 molecules (density in vacuum).", "The program warned of the cell with 5 molecules (density in vacuum).", "The program warned of the layer with a hole (density in vacuum)."]}}, "HfO₂": {"height_Å": 3.5, "bonds_to_the_face": {"Si–O": {"for_each_molecule": 1.0, "mean_Å": 1.66}}, "share_of_the_face_hidden_from_above": 0.76, "widest_opening_from_above_Å": 3.5, "widest_opening_with_one_missing_Å": 5.1, "face's_protons_left_in_the_cell": {"O–H": 5}, "energy_of_adding_the_first_eV": {"r²SCAN+rVV10": -1.02, "rev-vdW-DF2": -0.89, "optB88-vdW": -1.01, "HSE06-D3(BJ)": -1.08, "ωB97M-V": -1.03, "spread": "0.19 eV (19%)"}, "loss_by_heat": {"equation": "C₃H₉OSi* + H* → C₃H₁₀OSi", "top_eV": {"r²SCAN+rVV10": 0.8, "rev-vdW-DF2": 0.73, "optB88-vdW": 0.74, "HSE06-D3(BJ)": 0.8, "ωB97M-V": 0.88, "spread": "0.15 eV (19%)"}, "note": "In r²SCAN+rVV10 its top is crossed far faster than this, and the rate is set by the escape of what leaves.", "reaction_energy_with_the_by_product_adsorbed_eV": {"r²SCAN+rVV10": 0.79, "rev-vdW-DF2": 0.72, "optB88-vdW": 0.72, "HSE06-D3(BJ)": 0.78, "ωB97M-V": 0.82, "spread": "0.10 eV (13%)"}, "reaction_energy_with_the_by_product_in_the_gas_eV": {"r²SCAN+rVV10": 2.28, "rev-vdW-DF2": 2.02, "optB88-vdW": 2.25, "HSE06-D3(BJ)": 2.31, "ωB97M-V": 2.36, "spread": "0.34 eV (15%)"}, "vibrations": "calculated", "log10_rate_per_molecule_per_second": {"r²SCAN+rVV10": [-7.8, -2.8, 0.5], "rev-vdW-DF2": [-4.7, -0.3, 2.6], "optB88-vdW": [-7.4, 0.8], "HSE06-D3(BJ)": [-8.2, -3.1, 0.3], "ωB97M-V": [-8.7, -3.6, -0.1]}}, "loss_by_H₂O": {"equation": "C₃H₉OSi* + H₂O → C₃H₁₀OSi + OH*", "top_eV": {"r²SCAN+rVV10": 0.07, "rev-vdW-DF2": 0.14, "optB88-vdW": 0.12, "HSE06-D3(BJ)": 0.21, "ωB97M-V": 0.15, "spread": "0.14 eV"}, "reaction_energy_with_the_by_product_in_the_gas_eV": {"r²SCAN+rVV10": 0.47, "rev-vdW-DF2": 0.45, "optB88-vdW": 0.6, "HSE06-D3(BJ)": 0.62, "ωB97M-V": 0.55, "spread": "0.17 eV (36%)"}, "vibrations": "calculated", "log10_rate_per_molecule_per_second": {"r²SCAN+rVV10": [0.6, 1.0, 1.1], "rev-vdW-DF2": [0.1, 0.3, 0.5], "optB88-vdW": [0.1, 0.5, 0.7], "HSE06-D3(BJ)": [-0.7, -0.3, 0.0], "ωB97M-V": [-0.4, 0.3, 0.5], "spread": [1.3, 1.3, 1.1]}}}}, "precursor_on_a_full_layer": {"TiN(100)": "It wasn't calculated, since this layer isn't shown to stay at any of these temperatures, by any of the methods.", "HfO₂": {"note": "These take the layer as given, though r²SCAN+rVV10 doesn't show it to stay at 350 °C.", "cell": "1.19 nm², with 141 atoms in the slab and its layer, 1×1 k-points and a cutoff of 540 eV", "not_searched": ["The clean face's reaction ZrCp(NMe₂)₃ → Zr(C₅H₅)(NMe₂)₂* + NMe₂* wasn't searched here."], "whole_molecule": {"held_by": "no bond or hydrogen bond, going by distances", "shortest_distances_Å": {"its H to an inhibitor's H": 2.07}, "height_of_its_Zr_above_the_undisturbed_layer's_highest_heavy_atom_Å": 1.0, "bader_charge_of_the_bound_molecule_e": 0.01, "binding_energy_eV": {"r²SCAN+rVV10": -0.78, "rev-vdW-DF2": -0.67, "optB88-vdW": -1.09, "HSE06-D3(BJ)": -0.9, "ωB97M-V": -0.92, "spread": "0.42 eV (54%)"}, "vibrations": "estimated", "desorption": {"log10_prefactor_per_second_at_250_C": 19.0, "log10_rate_constant_per_second": {"r²SCAN+rVV10": [11.0, 12.6, "at once"], "rev-vdW-DF2": [12.3, "at once", "at once"], "optB88-vdW": [7.4, 9.6, 11.1], "HSE06-D3(BJ)": [9.7, 11.5, 12.7], "ωB97M-V": [9.3, 11.2, 12.4], "spread": [4.9, null, null]}}}, "fastest_reaction_by_r²SCAN+rVV10_at_250_C": {"equation": "O–H* + ZrCp(NMe₂)₃ → O–Zr(C₅H₅)(NMe₂)₂* + HNMe₂", "doubts": ["Some of these results are doubtful; see the notes after them."], "sort": "exchange of its NMe₂ with the face's O–H", "lengths_at_its_top_Å": {"O–H, parting": 1.06, "H–N, forming": 1.51, "Zr–O, forming": 2.37}, "barrier_eV": {"r²SCAN+rVV10": 1.99, "rev-vdW-DF2": 2.05, "optB88-vdW": 1.93, "HSE06-D3(BJ)": 2.12, "ωB97M-V": 2.02, "spread": "0.19 eV (10%)"}, "top_eV": {"r²SCAN+rVV10": 1.21, "rev-vdW-DF2": 1.38, "optB88-vdW": 0.85, "HSE06-D3(BJ)": 1.22, "ωB97M-V": 1.1, "spread": "0.53 eV (44%)"}, "reaction_energy_with_the_by_product_in_the_gas_eV": {"r²SCAN+rVV10": 0.31, "rev-vdW-DF2": 0.27, "optB88-vdW": -0.13, "HSE06-D3(BJ)": 0.12, "ωB97M-V": 0.18, "spread": "0.44 eV (142%)"}, "desorption_barrier_of_the_by_product_eV": "The products lie under 0.1 eV higher apart than where the path ended, which may be a strained state.", "vibrations": "estimated", "log10_prefactor_per_second_at_250_C": 10.1, "notes_on_the_results": {"doubts": ["Its saddle wasn't followed down to the reactants and the products.", "The search drew one of the face's own O atoms 2.0 Å up, and the energies include that. No barrier to that was calculated.", "The search drew one of the face's own O atoms 2.1 Å up in the products, and the energies include that. No barrier to that was calculated.", "Other bonds changed too, or an inhibitor was pushed up, and the energies include that."]}}, "log10_rate_of_the_fastest_reaction_per_site_per_second": {"r²SCAN+rVV10": [-20.5, -17.6, -15.5], "rev-vdW-DF2": [-22.5, -19.2, -16.9], "optB88-vdW": [-16.1, -14.0, -12.6], "HSE06-D3(BJ)": [-20.6, -17.7, -15.6], "ωB97M-V": [-19.2, -16.5, -14.6], "spread": [6.4, 5.2, 4.3]}}}, "precursor_on_a_layer_with_one_molecule_missing": {"TiN(100)": "It wasn't calculated, since this layer isn't shown to stay at any of these temperatures, by any of the methods.", "HfO₂": {"note": "These take the layer as given, though r²SCAN+rVV10 doesn't show it to stay at 350 °C.", "cell": "1.19 nm², with 129 atoms in the slab and its layer, 1×1 k-points and a cutoff of 540 eV", "not_searched": ["The clean face's reaction ZrCp(NMe₂)₃ → Zr(C₅H₅)(NMe₂)₂* + NMe₂* wasn't searched here."], "whole_molecule": {"held_by": "no bond or hydrogen bond, going by distances", "shortest_distances_Å": {"its H to the face's Hf": 3.09}, "height_of_its_Zr_above_the_undisturbed_layer's_highest_heavy_atom_Å": 0.1, "bader_charge_of_the_bound_molecule_e": 0.01, "binding_energy_eV": {"r²SCAN+rVV10": -1.14, "rev-vdW-DF2": -0.99, "optB88-vdW": -1.44, "HSE06-D3(BJ)": -1.31, "ωB97M-V": -1.29, "spread": "0.45 eV (39%)"}, "vibrations": "estimated", "desorption": {"log10_prefactor_per_second_at_250_C": 19.0, "log10_rate_constant_per_second": {"r²SCAN+rVV10": [6.7, 9.1, 10.7], "rev-vdW-DF2": [8.6, 10.6, 11.9], "optB88-vdW": [3.2, 6.2, 8.3], "HSE06-D3(BJ)": [4.7, 7.4, 9.3], "ωB97M-V": [4.9, 7.6, 9.5], "spread": [5.4, 4.4, 3.6]}}}, "log10_rate_of_the_fastest_reaction_per_site_per_second": {"r²SCAN+rVV10": [-0.5, -1.5, -2.2], "rev-vdW-DF2": [-4.8, -5.0, -5.2], "optB88-vdW": [0.0, -0.3, -1.2], "HSE06-D3(BJ)": [0.8, -0.4, -1.3], "ωB97M-V": [1.7, 0.3, -0.7], "spread": [6.5, 5.3, 4.5]}}}, "comparison": {"about": "These are calculated steps on ideal slabs, and no forecast of whether or where a film grows, even where the methods agree. A rule that we built on such steps called 22 of 50 published cases of selective deposition rightly (44%), where always saying “no selectivity” gets 25. What follows comes from the same states as the rates above. The precursor's uptake is how often an empty site gains it for at least a second. Where the bound molecule stays that long, every collision is assumed to count, less any that a calculated saddle before that state turns back. Otherwise it's the collisions times the chance of its likeliest reaction that leaves its central atom there. It has a range where a product can fall back or carry that atom off, or where the whole molecule, if it ignored its neighbours, would fill most sites but leaves within a second, as the further step that uses that state up takes a second or no time. Where r²SCAN+rVV10 has a by-product leave within that second, its calculated exit is the further step, and gives no range. By our own criterion the inhibitor stays where a lone molecule takes the layer's form within 100 s at 100 Pa, and then can't return to the gas within a second. A form that loses an H to a metal, or an acidic one to a bare metallic nitride's N or a metal's adsorbed O (whose hop to the metal is assumed), stays instead unless it's over 0.2 eV uphill in free energy, with that H adsorbed or gone as H₂ at 0.1 Pa, and always where we lack the H's energy. The layer is then taken to be complete, unless heat removes one of its molecules, or takes one over the top of a scission on a metal (other than a β hydrogen's), within a second, which may only thin it, and the precursor then has no rate. Nor has it where a form that wouldn't last crosses such a top, or loses one of two fragments other than H, sooner than it returns to the gas. Otherwise, where no form stays the surface is taken to be clean, though a few molecules may still break there, and where only another form does, whose layer wasn't calculated, the precursor has no rate. A layer is full by our own cut-off on what a further molecule gains, and a missing molecule's site is as it was before the inhibitor came. Further bonds, cross-links and reactions of a molecule's leftover ligands are left out, and only a few sorts of loss were searched. A form that has given off a by-product is assumed not to return, though on a hydroxylated oxide it might, by taking a neighbouring OH's proton.", "the_inhibitor's_fate": {"TiN(100)": {"r²SCAN+rVV10": ["reacts too slowly to stay", "reacts too slowly to stay", "reacts too slowly to stay"], "rev-vdW-DF2": ["reacts too slowly to stay", "reacts too slowly to stay", "reacts too slowly to stay"], "optB88-vdW": ["reacts too slowly to stay", "reacts too slowly to stay", "reacts too slowly to stay"]}, "HfO₂": {"r²SCAN+rVV10": ["stays", "stays", "thins or decomposes"], "rev-vdW-DF2": ["stays", "stays", "thins or decomposes"], "optB88-vdW": ["stays", "stays", "thins or decomposes"], "HSE06-D3(BJ)": ["stays", "stays", "thins or decomposes"], "ωB97M-V": ["stays", "stays", "stays"]}}, "log10_of_the_precursor's_uptake_on_TiN(100)_over_that_on_HfO₂": {"without the inhibitor": {"r²SCAN+rVV10": [0.0, 0.0, -0.2], "rev-vdW-DF2": [0.0, -1.2, "-3.5 to -2.5"], "optB88-vdW": [0.0, 0.0, -1.2], "spread": [0.0, 1.2, 3.3]}}, "at_250_C": {"the inhibitor": "By r²SCAN+rVV10, on TiN(100) the inhibitor reacts too slowly to stay, and on HfO₂ it stays. On TiN(100) the inhibitor would react in about 10^4.5 s, so a longer dose or a slightly lower barrier would leave some of it. On HfO₂ heat removes a better-held molecule of the layer in about 10^3 s (C₃H₉OSi* + H* → C₃H₁₀OSi, +2.3 eV). What that leaves can differ from the calculated gap. On HfO₂ H₂O removes a better-held molecule of the layer in about 10^-1 s (C₃H₉OSi* + H₂O → C₃H₁₀OSi + OH*, +0.5 eV). What that leaves can differ from the calculated gap. On HfO₂ one more molecule would still lower the free energy, by about 0.8 eV, so a real layer is probably denser, and may block better.", "without the inhibitor": "By r²SCAN+rVV10, on TiN(100) the precursor is taken up by reacting (ZrCp(NMe₂)₃ → Zr(C₅H₅)(NMe₂)₂* + NMe₂*), at about 10^4 s⁻¹. On TiN(100) part of that reaction's way has no calculated top, so the rate may be too high. On HfO₂ the precursor is taken up by reacting (O–H* + ZrCp(NMe₂)₃ → O–Zr(C₅H₅)(NMe₂)₂* + HNMe₂), at about 10^4 s⁻¹. On HfO₂ DFT didn't search for a barrier on the way to that path's start, so the rate may be too high. Its calculated uptake is within tenfold on the two by r²SCAN+rVV10 and optB88-vdW, but at least tenfold faster on HfO₂ by rev-vdW-DF2. It's over 1 s⁻¹ on both by all 3 methods."}}, "run_times": {"about": "Measured hours of all the calculations that this pair draws on, most of which other records share. A card is a GPU.", "programs": ["dft", "dft", "PET-MAD-S 1.6.0", "simple-dftd3 1.7"], "r²SCAN+rVV10": {"core_hours": 1972.54}, "rev-vdW-DF2": {"core_hours": 96.5}, "optB88-vdW": {"core_hours": 129.3}, "HSE06-D3(BJ)": {"core_hours": 89.13, "card_hours": 0.21}, "ωB97M-V": {"core_hours": 278.74, "card_hours": 0.48}, "searches, and other runs": {"core_hours": 759.82, "card_hours": 0.36}}}